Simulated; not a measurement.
{"title": "First ligand exchange, on hydroxylated rutile SnO₂(110), with 4.7 terminal OH and 4.7 bridging OH per nm²: GaEt₃ binds at O–H and loses Et as C₂H₆", "sort": "first ligand exchange", "process": "Steps of this sort occur in a precursor's half-cycle of atomic layer deposition. These molecules and this surface are one of many combinations that were calculated for comparison, and need not be a working process.", "equation": "O–H* + GaEt₃ → O–GaEt₂* + C₂H₆", "notation": "A star marks what is bound to the surface. Et is ethyl.", "surface": "hydroxylated rutile SnO₂(110), with 4.7 terminal OH and 4.7 bridging OH per nm²", "molecules": ["GaEt₃, triethylgallium (TEGa)", "C₂H₆, ethane"], "series": [{"series": "on several surfaces: GaEt₃ binds at X–H and loses Et as C₂H₆", "what_changes": "the surface", "here": "hydroxylated rutile SnO₂(110), with 4.7 terminal OH and 4.7 bridging OH per nm²"}, {"series": "on hydroxylated rutile SnO₂(110), with 4.7 terminal OH and 4.7 bridging OH per nm²: MEt₃ binds at O–H and loses Et as C₂H₆", "what_changes": "the central atom M", "here": "Ga"}, {"series": "on hydroxylated rutile SnO₂(110), with 4.7 terminal OH and 4.7 bridging OH per nm²: GaL₃ binds at O–H and loses L as HL", "what_changes": "the ligand L", "here": "Et"}, {"series": "on hydroxylated rutile SnO₂(110), with 4.7 terminal OH and 4.7 bridging OH per nm²: GaEt₃ loses one Et after another, the first as it arrives from the gas", "what_changes": "the number of ligands already lost", "here": 0}], "method": {"slab": "The slab was cut from the bulk crystal, with 4 trilayers, of which the lowest 2 are held. Water was split on it, at places that were sought with the learned potential PET-MAD and ranked in r²SCAN+rVV10. Its back has the same ending, which is held too. The cell has r²SCAN+rVV10's own lattice constants. Binding on this face changes with the number of layers. On the bare slab, split water is bound about 0.1 eV (6%) more weakly than with five or six. For this record DFT relaxed all but the 90 held atoms of the slab's 180 (Sn₄₈H₂₄O₁₀₈), in a periodic cell of 11.71 by 11.71 Å at 70° (1.29 nm²) that is 32.5 Å high.", "dft": "Plane-wave PAW DFT in our DFT code, with a cutoff of 540 eV (around which the plane waves fade out), the Γ point alone, Gaussian smearing of 0.01 eV and a dipole correction. Each gas is one molecule in a box, at the same cutoff. Structures were converged on r²SCAN+rVV10's own forces, to 0.03 eV/Å unless a doubt says otherwise, by our optimiser, in which a learned potential only chooses the next point. Each energy is then a single point with a search for lower electronic states, magnetic ones included. The values in HSE06-D3(BJ), rev-vdW-DF2 and RPBE are such single points on r²SCAN+rVV10's structures, and not those methods' own minima or saddles. RPBE has no dispersion term, so can put a state that dispersion binds, as it does a large adsorbed molecule, far too high.", "search": "Paths were searched with the potential PET-MAD (PET-MAD-S 1.6, learned from r²SCAN without spin), with D3(BJ) added. From 28 choices of reacting atoms it relaxed 224 poses with the bonds half made, tried to climb from 32 of them to saddles, and drove the bonds from 20 other starts, and found 41 paths, repeats included. The choices were of these sorts: at an OH bonded to one Sn, with that group's own hydrogen; at an OH bonded to two Sn, with that group's own hydrogen; at an OH bonded to two Sn, with the proton of a neighbour, an OH bonded to one Sn; at an OH bonded to one Sn, with the proton of a neighbour, an OH bonded to one Sn; at an OH bonded to one Sn, with the proton of a neighbour, an OH bonded to two Sn; at an OH bonded to two Sn, with the proton of a neighbour, an OH bonded to two Sn; at an OH bonded to two Sn, with that group's own hydrogen, from a start that also touches an OH bonded to one Sn; at an OH bonded to one Sn, with that group's own hydrogen, from a start that also touches an OH bonded to two Sn; and 3 more. A second learned potential made 192 further searches for saddles and relaxed 200 poses of the adsorbed gas. The path that is given began as the second potential's proposal. 2 of the lowest paths were then tried in DFT. The record gives one that runs downhill from the gas if there is one, and otherwise the lowest, preferring those without side reactions. Each saddle has a negative curvature in DFT, and was followed down on both sides. A lower path, or another reaction altogether, may exist. Any barrier between the gas and the path's start wasn't searched for in DFT.", "zero_point_terms": "They are harmonic, from the vibrations of 14 atoms at and around the reacting bonds, with all the others held. Each is for r²SCAN+rVV10's own states, and needn't suit a method whose value is between others. None is given for a value whose free molecule isn't wholly among those atoms.", "warnings": "The optimiser's points go through the program's interface for dynamics, which can warn of a trajectory's energy whenever the search jumps to an unrelated structure. A real change of electronic state at a given structure shows against its single point, and is then listed as a doubt."}, "known_errors": ["This sort of step missed our check against measurements. Against 4 measured apparent activation energies, of silanes with silica's OH and of water with Al–CH₃, with zero-point terms added, r²SCAN+rVV10 was off by 0.27 eV on average (31% of their mean size), and too low in 2. On the same structures the error was 0.26 eV (30%) in HSE06-D3(BJ), 0.28 eV (33%) in rev-vdW-DF2, 0.48 eV (56%) in RPBE. Of 5 differences over 0.3 eV between those cases, r²SCAN+rVV10 had the right sign in 3, and was off by 0.45 eV (55%) on average. One reference was measured in supercritical CO₂, and one is our slope through two measured rates. No barrier of a metal precursor, or on a nitride, was checked. As a rough test of energies, one molecule's ligand exchanges in r²SCAN+rVV10 released this share of a whole cycle's measured heat, which includes the film's condensation: 72% for Al₂O₃.", "In 97 random steps of this kind, searched with one potential, a second search with twice the tries found a path more than 0.1 eV lower, or one with no barrier, in 16, where barriers averaged 0.9 eV. Three slower ones hadn't ended, and neither search can find a mechanism that wasn't among its routes.", "On our structures, mostly of non-metals, VASP's single points repeated 133 of r²SCAN+rVV10's barriers to 0.008 eV on average (1% of their mean size), and 159 reaction energies to 0.012 eV (1%). A finer k-mesh moved such values by under 0.01 eV on average (under 1%), and by 0.17 eV at most.", "Energies are electronic ones, extrapolated to no smearing, with no zero-point, thermal or entropy terms and no spin–orbit coupling. They hold for this slab and coverage, and the slab's size wasn't varied for this case."], "doubts": ["Some of these results are doubtful; see the notes after them."], "reacting_bonds": {"site_and_mechanism": "at an OH bonded to two Sn, with the proton of a neighbour, an OH bonded to one Sn", "bonds_to_form": ["H175–C190", "Ga181–O161"], "bonds_to_break": ["O174–H175", "Ga181–C190"]}, "outcome": "One saddle was found on the path.", "values": [{"quantity": "barrier", "definition": "The energy of the saddle less that of the adsorbed complex. The path itself starts 0.23 eV above the latter, and no barrier between those two was calculated.", "eV": {"r²SCAN+rVV10": 0.43, "HSE06-D3(BJ)": 0.47, "rev-vdW-DF2": 0.5, "RPBE": 0.73}, "agreement": "The slab's 3 methods with dispersion span 0.07 eV, or 16% of r²SCAN+rVV10's value.", "zero_point_term_to_add_eV": {"r²SCAN+rVV10": -0.11}}, {"quantity": "saddle's energy from the gas", "definition": "The energy of the saddle less that of the reactants apart. It's negative where the saddle lies below the gas's level.", "eV": {"r²SCAN+rVV10": -0.61, "HSE06-D3(BJ)": -0.61, "rev-vdW-DF2": -0.34, "RPBE": 1.14}, "agreement": "The slab's 3 methods with dispersion agree on the sign, and span 0.27 eV, or 44% of r²SCAN+rVV10's value. RPBE, without dispersion, has the opposite sign to r²SCAN+rVV10."}, {"quantity": "reverse barrier", "definition": "The energy of the saddle less that of the path's end.", "eV": {"r²SCAN+rVV10": 1.83, "HSE06-D3(BJ)": 1.86, "rev-vdW-DF2": 1.8, "RPBE": 2.1}, "agreement": "The slab's 3 methods with dispersion span 0.06 eV, or 3% of r²SCAN+rVV10's value.", "zero_point_term_to_add_eV": {"r²SCAN+rVV10": -0.13}}, {"quantity": "largest rise", "definition": "Each method's own largest rise from one state to a later one, between the reactants and the products, among the states that it calculated. In r²SCAN+rVV10 it's from the adsorbed complex to the saddle.", "eV": {"r²SCAN+rVV10": 0.43, "HSE06-D3(BJ)": 0.47, "rev-vdW-DF2": 0.5, "RPBE": 1.14}, "agreement": "The slab's 3 methods with dispersion span 0.07 eV, or 16% of r²SCAN+rVV10's value.", "zero_point_term_to_add_eV": {"r²SCAN+rVV10": -0.11}}, {"quantity": "adsorption energy", "definition": "The energy of the adsorbed complex less that of the reactants apart. It's negative where the gas binds, before it reacts. Only places near the reacting sites were searched.", "eV": {"r²SCAN+rVV10": -1.04, "HSE06-D3(BJ)": -1.08, "rev-vdW-DF2": -0.84, "RPBE": 0.4}, "agreement": "The slab's 3 methods with dispersion agree on the sign, and span 0.24 eV, or 23% of r²SCAN+rVV10's value. RPBE, without dispersion, has the opposite sign to r²SCAN+rVV10."}, {"quantity": "reaction energy", "definition": "The energy of the products apart less that of the reactants apart. It's negative where the step releases energy. The surface after was relaxed from this path's end, and may not be in its lowest form.", "eV": {"r²SCAN+rVV10": -2.23, "HSE06-D3(BJ)": -2.21, "rev-vdW-DF2": -1.94, "RPBE": -1.11}, "agreement": "The slab's 3 methods with dispersion agree on the sign, and span 0.29 eV, or 13% of r²SCAN+rVV10's value. RPBE, without dispersion, has the same sign as r²SCAN+rVV10."}, {"quantity": "reaction energy before anything leaves", "definition": "The energy of the path's end less that of the reactants apart.", "eV": {"r²SCAN+rVV10": -2.44, "HSE06-D3(BJ)": -2.47, "rev-vdW-DF2": -2.13, "RPBE": -0.97}, "agreement": "The slab's 3 methods with dispersion agree on the sign, and span 0.34 eV, or 14% of r²SCAN+rVV10's value. RPBE, without dispersion, has the same sign as r²SCAN+rVV10."}, {"quantity": "desorption energy of what leaves", "definition": "The energy of the products apart less that of the path's end. It includes the surface's relaxation afterwards, and no barrier to it was searched for.", "eV": {"r²SCAN+rVV10": 0.21, "HSE06-D3(BJ)": 0.26, "rev-vdW-DF2": 0.2, "RPBE": -0.15}, "agreement": "The slab's 3 methods with dispersion agree on the sign, and span 0.06 eV, or 29% of r²SCAN+rVV10's value. RPBE, without dispersion, has the opposite sign to r²SCAN+rVV10."}], "rate_constants": {"about": "log₁₀ of rates in s⁻¹ over one saddle at one site, by harmonic transition-state theory. Each takes its method's energies, and r²SCAN+rVV10's quantum vibrations of the atoms that the zero-point terms cover, with those under 50 cm⁻¹ raised to that. The spread is that of the methods with dispersion. It isn't the whole error, since tunnelling, other paths, anharmonic motion and the other atoms' entropy are left out. None is given where a barrier is too low for the theory, or from a molecule that the method binds by under 3kT. They haven't been checked against measurements, and aren't rates of growth or etching.", "tables": [{"of": "From the adsorbed complex over the saddle. The molecule can desorb instead, so this doesn't rank gases by how readily they react.", "rates": [{"celsius": 100, "log10_per_second": {"r²SCAN+rVV10": 8.3, "HSE06-D3(BJ)": 7.8, "rev-vdW-DF2": 7.4, "RPBE": null}, "spread_in_decades": 0.9}, {"celsius": 200, "log10_per_second": {"r²SCAN+rVV10": 9.3, "HSE06-D3(BJ)": 8.8, "rev-vdW-DF2": 8.5, "RPBE": null}, "spread_in_decades": 0.8}, {"celsius": 300, "log10_per_second": {"r²SCAN+rVV10": 9.9, "HSE06-D3(BJ)": 9.5, "rev-vdW-DF2": 9.3, "RPBE": null}, "spread_in_decades": 0.6}, {"celsius": 400, "log10_per_second": {"r²SCAN+rVV10": 10.3, "HSE06-D3(BJ)": 10.0, "rev-vdW-DF2": 9.8, "RPBE": null}, "spread_in_decades": 0.5}]}, {"of": "Backwards from the path's end over the saddle. The molecule can desorb instead, so this doesn't rank gases by how readily they react.", "rates": [{"celsius": 100, "log10_per_second": {"r²SCAN+rVV10": -10.7, "HSE06-D3(BJ)": -11.1, "rev-vdW-DF2": -10.2, "RPBE": null}, "spread_in_decades": 0.9}, {"celsius": 200, "log10_per_second": {"r²SCAN+rVV10": -5.8, "HSE06-D3(BJ)": -6.2, "rev-vdW-DF2": -5.5, "RPBE": null}, "spread_in_decades": 0.7}, {"celsius": 300, "log10_per_second": {"r²SCAN+rVV10": -2.7, "HSE06-D3(BJ)": -2.9, "rev-vdW-DF2": -2.4, "RPBE": null}, "spread_in_decades": 0.5}, {"celsius": 400, "log10_per_second": {"r²SCAN+rVV10": -0.4, "HSE06-D3(BJ)": -0.7, "rev-vdW-DF2": -0.2, "RPBE": null}, "spread_in_decades": 0.5}]}]}, "notes": ["A separate search over sites and conformers found no product of this equation alone that lies more than 0.05 eV below this path's.", "DFT's first path began with a bond already parted or formed, and the way there raised its top to -0.49 eV from the reactants apart in r²SCAN+rVV10. It then tried the proposed paths that start whole and whose saddles lay below that. This record gives the second path. The first's last energy is -2.23 eV."], "states": {"about": "All of these are r²SCAN+rVV10's, unless a key names another method. An atom's number is its place in the cell, and a bonded neighbour is any atom within about 1.3 times the sum of the covalent radii, which at a saddle can be a mere contact. Energies count from the surface before the step, with any arriving gas far away. An imaginary wavenumber is from DFT's curvature along a direction that the optimiser's model gave, so its size is a lower limit. Stiff vibrations are the harmonic ones above 1300 cm⁻¹, of the atoms around the reacting bonds alone. A slab's gap and edges are those of the whole thin slab at its k-points, surface states and underside included, so they aren't the material's own. Where a molecule has no bound empty level, its LUMO is a state of its box. The dipole is the whole cell's, and is positive where its positive end is on top.", "in_order": [{"state": "the surface before the step", "is": "a minimum", "lengths_Å": {"O174–H175": 0.97}, "stiff_vibrations_per_cm": [3002, 3735], "bonded_neighbours_Å": {"O161": "H167 1.00, Sn150 2.10, Sn147 2.11", "O174": "H175 0.97, Sn144 2.02", "H175": "O174 0.97"}, "bader_charges_e": {"O161": -1.27, "O174": -1.24, "H175": 0.59}, "gap_eV": {"r²SCAN+rVV10": 2.29, "HSE06-D3(BJ)": 3.39}, "band_edges_from_the_vacuum_eV": {"r²SCAN+rVV10": {"highest_filled": -7.49, "lowest_empty": -5.2}, "HSE06-D3(BJ)": {"highest_filled": -8.39, "lowest_empty": -5.0}}, "dipole_e_Å": -0.01}, {"state": "the arriving gas", "is": "a molecule of GaC₆H₁₅", "lengths_Å": {"Ga181–C190": 1.97}, "stiff_vibrations_per_cm": [1439, 2997, 3033], "bonded_neighbours_Å": {"Ga181": "C197 1.97, C183 1.97, C190 1.97", "C190": "H195 1.10, H194 1.10, C189 1.53, Ga181 1.97"}, "bader_charges_e": {"Ga181": 1.26, "C190": -0.36}, "homo_lumo_gap_eV": {"r²SCAN+rVV10": 4.79, "HSE06-D3(BJ)": 5.53}}, {"state": "the adsorbed complex", "is": "a minimum off the path, the lowest that was found with the gas whole, which may lie at another site", "energy_eV": -1.04, "lengths_Å": {"Ga181–C190": 1.99, "Ga181–O174": 2.14, "Ga181–H175": 2.5}, "stiff_vibrations_per_cm": [1446, 2994, 3033, 3386, 3440], "bonded_neighbours_Å": {"O174": "H175 0.98, Sn144 2.06, Ga181 2.14", "H175": "O174 0.98", "Ga181": "C190 1.99, C197 1.99, C183 2.00, O174 2.14", "C190": "H195 1.10, H194 1.10, C189 1.53, Ga181 1.99"}, "bader_charges_e": {"O174": -1.28, "H175": 0.62, "Ga181": 1.34, "C190": -0.35, "sum over the atoms from the gas": 0.0}, "gap_eV": {"r²SCAN+rVV10": 0.13, "HSE06-D3(BJ)": 0.71}, "dipole_e_Å": -0.25, "other_bonds_since_the_reactants": "O174–Ga181 formed"}, {"state": "the path's start", "is": "a minimum", "energy_eV": -0.82, "lengths_Å": {"H175–C190": 2.04, "Ga181–O161": 2.12, "O174–H175": 0.98, "Ga181–C190": 2.03}, "other_bonds_since_the_reactants": "H167–O174 formed, and O161–H167 parted"}, {"state": "the saddle", "is": "a saddle", "energy_eV": -0.61, "lengths_Å": {"H175–C190": 1.5, "Ga181–O161": 2.0, "O174–H175": 1.17, "Ga181–C190": 2.19}, "angles_deg": {"O174–H175–C190": 153, "Ga181–C190–H175": 74, "C190–Ga181–O161": 114}, "imaginary_wavenumber_per_cm": 759, "stiff_vibrations_per_cm": [1431, 1600, 2985, 3050, 3458], "bonded_neighbours_Å": {"O161": "Ga181 2.00, Sn147 2.05, Sn150 2.05", "O174": "H167 0.98, H175 1.17, Sn144 2.08", "H175": "O174 1.17", "Ga181": "C197 1.97, C183 1.99, C190 2.19, O161 2.00", "C190": "H194 1.09, H195 1.10, C189 1.54, Ga181 2.19"}, "bader_charges_e": {"O161": -1.3, "O174": -1.23, "H175": 0.51, "Ga181": 1.41, "C190": -0.42}, "gap_eV": {"r²SCAN+rVV10": 0.78, "HSE06-D3(BJ)": 1.52}, "dipole_e_Å": 0.11, "other_bonds_since_the_reactants": "H167–O174 formed, and O161–H167 parted"}, {"state": "the path's end", "is": "a minimum", "energy_eV": -2.44, "lengths_Å": {"H175–C190": 1.09, "Ga181–O161": 1.95, "O174–H175": 2.96, "Ga181–C190": 4.5}, "stiff_vibrations_per_cm": [1406, 1499, 1502, 3032, 3091, 3096, 3685], "bonded_neighbours_Å": {"O161": "Ga181 1.95, Sn147 2.06, Sn150 2.06", "O174": "H167 0.97, Ga181 2.03, Sn144 2.10", "H175": "C190 1.09", "Ga181": "O161 1.95, O174 2.03, C197 1.97, C183 1.97", "C190": "H175 1.09, H194 1.09, H195 1.09, C189 1.52"}, "bader_charges_e": {"O161": -1.3, "O174": -1.26, "H175": -0.02, "Ga181": 1.51, "C190": 0.05}, "gap_eV": {"r²SCAN+rVV10": 0.89, "HSE06-D3(BJ)": 1.62}, "dipole_e_Å": 0.07, "other_bonds_since_the_reactants": "H167–O174 and O174–Ga181 formed, and O161–H167 parted"}, {"state": "the surface after the step", "is": "a minimum", "lengths_Å": {"Ga181–O161": 1.95}, "stiff_vibrations_per_cm": [3584], "bonded_neighbours_Å": {"O161": "Ga181 1.95, Sn147 2.05, Sn150 2.06", "O174": "H167 0.98, Ga181 2.02, Sn144 2.09", "Ga181": "O161 1.95, O174 2.02, C183 1.97, C197 1.97"}, "bader_charges_e": {"O161": -1.3, "O174": -1.26, "Ga181": 1.51}, "gap_eV": {"r²SCAN+rVV10": 0.91, "HSE06-D3(BJ)": 1.64}, "band_edges_from_the_vacuum_eV": {"r²SCAN+rVV10": {"highest_filled": -5.99, "lowest_empty": -5.08}, "HSE06-D3(BJ)": {"highest_filled": -6.54, "lowest_empty": -4.9}}, "dipole_e_Å": 0.07, "other_bonds_since_the_reactants": "H167–O174 and O174–Ga181 formed, and O161–H167 parted"}, {"state": "the leaving gas", "is": "a molecule of C₂H₆", "lengths_Å": {"H175–C190": 1.09}, "stiff_vibrations_per_cm": [1406, 1502, 1503, 3034, 3094, 3094], "bonded_neighbours_Å": {"H175": "C190 1.09", "C190": "H194 1.09, H195 1.09, H175 1.09, C189 1.52"}, "bader_charges_e": {"H175": -0.02, "C190": 0.06}, "homo_lumo_gap_eV": {"r²SCAN+rVV10": 8.37, "HSE06-D3(BJ)": 8.77}}]}, "structures": {"about": "Positions in Å of the reacting groups and the atoms that hold them, with the vacuum along +z. The slab is periodic in its plane, so two bonded atoms may be printed a cell apart. The minima and saddles are r²SCAN+rVV10's.", "the path's start": "Sn144 5.93 8.29 18.46; Sn147 2.71 10.15 18.52; Sn150 5.26 11.93 18.51; O161 4.04 10.95 19.83; H167 6.92 9.23 20.71; O174 6.15 8.60 20.58; H175 5.37 8.97 21.05; Ga181 3.75 10.91 21.93; C182 0.96 10.56 22.93; C183 1.84 11.48 22.09; H184 -0.06 10.94 23.03; H185 0.89 9.56 22.49; H186 1.35 10.44 23.95; H187 1.82 12.50 22.49; H188 1.45 11.55 21.07; C189 5.09 8.84 23.61; C190 3.99 9.00 22.56; H191 4.93 9.52 24.45; H192 5.13 7.83 24.03; H193 6.09 9.07 23.22; H194 4.05 8.20 21.81; H195 3.02 8.80 23.02; C196 4.92 13.59 22.38; C197 5.18 12.10 22.61; H198 4.84 13.83 21.32; H199 3.99 13.91 22.86; H200 5.72 14.23 22.78; H201 5.25 11.89 23.68; H202 6.16 11.81 22.21", "the saddle": "Sn144 5.91 8.31 18.50; Sn147 2.70 10.14 18.49; Sn150 5.28 11.94 18.48; O161 4.05 10.95 19.79; H167 6.74 9.14 20.76; O174 5.93 8.62 20.55; H175 5.12 8.98 21.31; Ga181 3.93 10.89 21.79; C182 1.26 10.20 23.00; C183 1.99 11.19 22.10; H184 0.20 10.45 23.11; H185 1.31 9.18 22.61; H186 1.68 10.17 24.01; H187 1.91 12.20 22.52; H188 1.50 11.24 21.13; C189 5.71 8.66 23.45; C190 4.42 8.94 22.65; H191 6.28 9.58 23.60; H192 5.48 8.25 24.43; H193 6.35 7.95 22.93; H194 3.90 8.01 22.40; H195 3.71 9.41 23.34; C196 4.98 13.54 22.43; C197 5.30 12.06 22.59; H198 4.93 13.84 21.38; H199 4.01 13.79 22.88; H200 5.73 14.19 22.90; H201 5.32 11.79 23.65; H202 6.30 11.83 22.21", "the path's end": "Sn144 5.90 8.31 18.52; Sn147 2.69 10.14 18.47; Sn150 5.28 11.94 18.47; O161 4.06 10.93 19.79; H167 6.63 8.72 20.94; O174 5.73 8.64 20.59; H175 6.44 7.40 23.18; Ga181 4.63 10.11 21.46; C182 3.69 8.34 23.57; C183 3.16 9.32 22.52; H184 2.90 8.03 24.26; H185 4.09 7.43 23.11; H186 4.50 8.77 24.16; H187 2.73 10.19 23.02; H188 2.34 8.87 21.97; C189 8.48 7.77 22.56; C190 7.45 7.32 23.58; H191 8.36 8.82 22.30; H192 9.50 7.65 22.94; H193 8.41 7.18 21.64; H194 7.59 6.27 23.86; H195 7.49 7.91 24.49; C196 5.05 12.71 22.63; C197 5.76 11.35 22.48; H198 4.95 13.21 21.67; H199 4.05 12.59 23.05; H200 5.60 13.38 23.30; H201 5.87 10.89 23.47; H202 6.77 11.47 22.09"}, "notes_on_the_results": {"doubts": ["By the path's start, O161–H167 parted too. The equation doesn't show that, and the energies include it."]}, "run_times": ["search for the step's paths with the learned potential PET-MAD and D3(BJ) (202 atoms): 8,766 s on 16 vCPUs (AMD EPYC).", "first guesses at the step's saddles with the learned potential PET-MAD and D3(BJ) (202 atoms): 723 s on 16 vCPUs (Intel Xeon).", "searches for saddles and their ends with a learned potential, and not DFT, 3 runs (202 atoms): 53 to 233 s each on one shared H100.", "turning groups about their bonds, with no energies: 3 s on 4 vCPUs (AMD EPYC).", "relaxations with a learned potential, and not DFT, 2 runs (194 to 202 atoms): 59 to 63 s each on one shared H100.", "checks of the proposed structures with the learned potential PET-MAD and D3(BJ), 2 runs (202 atoms): 89 to 431 s each on 8 vCPUs (AMD EPYC).", "r²SCAN+rVV10 relaxation in our DFT code, with the learned potential PET-MAD choosing the steps, 13 runs (180 to 202 atoms): 51 to 314 s each on 16 vCPUs (AMD EPYC, Intel Xeon).", "r²SCAN+rVV10 single point in our DFT code, with a search for lower electronic states, 22 runs (180 to 202 atoms): 71 to 924 s each on 16 vCPUs (AMD EPYC, AMD EPYC 9R45, Intel Xeon).", "r²SCAN+rVV10 relaxation of a molecule in our DFT code, with the learned potential PET-MAD choosing the steps, 5 runs (8 to 22 atoms): 23 to 155 s each on 8 vCPUs (AMD EPYC, Intel Xeon).", "r²SCAN+rVV10 single point of a molecule in our DFT code, with a search for lower electronic states, 5 runs (8 to 22 atoms): 22 to 72 s each on 8 vCPUs (AMD EPYC, Intel Xeon).", "r²SCAN+rVV10 search for saddles and their ends in our DFT code, with the learned potential PET-MAD choosing the steps, 4 runs (202 atoms): 1,252 to 4,236 s each on 16 vCPUs (AMD EPYC, Intel Xeon).", "search for the lowest product with the learned potential PET-MAD and D3(BJ) (202 atoms): 1,613 s on 16 vCPUs (Intel Xeon).", "rev-vdW-DF2 single point of a molecule in our DFT code, with a search for lower electronic states, 3 runs (8 to 22 atoms): 22 to 25 s each on 8 vCPUs (AMD EPYC, Intel Xeon).", "RPBE single point of a molecule in our DFT code, with a search for lower electronic states, 3 runs (8 to 22 atoms): 13 to 16 s each on 8 vCPUs (AMD EPYC).", "HSE06-D3(BJ) single point of a molecule in our DFT code, with a search for lower electronic states (22 atoms): 9 s on one H200.", "HSE06-D3(BJ) single point of a molecule in our DFT code, with a search for lower electronic states, 2 runs (8 atoms): 21 to 26 s each on 8 vCPUs (AMD EPYC).", "rev-vdW-DF2 single point in our DFT code, with a search for lower electronic states (180 atoms): 87 s on 16 vCPUs (AMD EPYC).", "RPBE single point in our DFT code, with a search for lower electronic states (180 atoms): 76 s on 16 vCPUs (AMD EPYC).", "HSE06-D3(BJ) single point in our DFT code, with a search for lower electronic states (180 atoms): 20 s on one H200.", "rev-vdW-DF2 single points on 5 structures in our DFT code, with a search for lower electronic states (202 atoms): 1,020 s on 16 vCPUs (Intel Xeon).", "RPBE single points on 5 structures in our DFT code, with a search for lower electronic states (202 atoms): 520 s on 16 vCPUs (Intel Xeon).", "HSE06-D3(BJ) single points on 5 structures in our DFT code, with a search for lower electronic states (202 atoms): 2,772 s on 16 vCPUs (AMD EPYC).", "r²SCAN+rVV10 force constants by finite differences in our DFT code, 10 runs (180 to 202 atoms): 633 to 3,448 s each on 16 vCPUs (AMD EPYC, Intel Xeon, Intel Xeon 6975P-C).", "r²SCAN+rVV10 force constants by finite differences in our DFT code, 4 runs (8 to 22 atoms): 107 to 582 s each on 8 vCPUs (AMD EPYC, Intel Xeon).", "rev-vdW-DF2 single points on 4 structures in our DFT code, with a search for lower electronic states (202 atoms): 593 s on 16 vCPUs (AMD EPYC).", "RPBE single points on 4 structures in our DFT code, with a search for lower electronic states (202 atoms): 1,432 s on 16 vCPUs (Intel Xeon).", "HSE06-D3(BJ) single points on 4 structures in our DFT code, with a search for lower electronic states (202 atoms): 111 s on one H100."]}